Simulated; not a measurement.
{"formula": "AsSeS", "space_group": "P2_1", "property": "piezoelectric response", "method": {"name": "r²SCAN+rVV10, from the Berry phases and stresses of strained cells, the Born charges and the vibrations at Γ, at 0 K, with the response to a field in r²SCAN", "program": "dft", "known_error": "In our tests of r²SCAN on three crystals like wurtzite, d₃₃ was 2 to 20% from the measured one, and a soft crystal's coefficients, or those whose electrons' and atoms' parts largely cancel, can be much further off."}, "notes": ["The coefficients are the independent ones of one domain, in Voigt's notation, with x along a and y in the plane of a and b. e is for a held strain, and d for a free crystal. Both change sign in the inverted crystal.", "The remaining notes are on the crystal's structure and ground state.", "The gap in r²SCAN+rVV10 is typically 20 to 30% too narrow, by our tests."], "caution": "Some of these results are doubtful; see the notes after them.", "structure": {"cell": {"a": 6.556, "b": 7.584, "c": 6.626, "beta": 103.28}, "sites": [["As", "2a", 0.2211, 0, 0.3052], ["As", "2a", 0.2375, 0.5078, 0.1132], ["Se", "2a", 0.1043, 0.4035, 0.6061], ["Se", "2a", 0.3041, 0.6287, 0.7955], ["S", "2a", 0.1144, 0.0592, 0.9633], ["S", "2a", 0.3796, 0.7331, 0.324]], "relaxed_in": "r²SCAN+rVV10", "starting_structure": "a calculated one from the Alexandria database"}, "values": {"largest_longitudinal_e_C_per_m2": 0.13, "largest_longitudinal_d_pC_per_N": null, "largest_shear_d_pC_per_N": null, "size_of_hydrostatic_d_pC_per_N": 4.5, "largest_longitudinal_g_mV_m_per_N": null, "largest_thickness_coupling_k2_percent": null, "largest_shear_thickness_coupling_k2_percent": null, "largest_clamped_film_e31f_C_per_m2": 0.14, "largest_harvesting_figure_GPa": 0.27, "e_C_per_m2": {"e14": -0.07, "e16": 0.06, "e21": -0.08, "e22": 0.08, "e23": 0.09, "e25": -0.05, "e34": 0.03, "e36": -0.06}, "d_pC_per_N": null, "elastic_constants_GPa": {"C11": 23.9, "C12": 8.3, "C13": 9.4, "C22": 19.4, "C23": 8.7, "C33": 21.4, "C44": 7.6, "C55": 2.4, "C66": 4.9, "C15": 2.3, "C25": 0.2, "C35": 0.8, "C46": -0.8}}, "ground_state": {"method": "r²SCAN+rVV10", "program": "dft", "energy_above_hull_meV_per_atom": 82, "magnetic_order": "none"}, "notes_on_the_results": {"notes": ["Strain coefficients, for a free crystal, as calculated but too unsure to count: d₁₄ = −7.9, d₁₆ = 11.2, d₂₁ = −5.0, d₂₂ = 4.1, d₂₃ = 5.5, d₂₅ = −18.4, d₃₄ = 3.2 and d₃₆ = −12.3 pC/N.", "The longitudinal e is largest in size along (x, y, z) = (−0.44, 0.68, 0.59), at +0.13 C/m². Of that, −0.08 comes from the electrons with the atoms held, and +0.21 from the atoms' shifts.", "The coupling k² of a plate's longitudinal thickness vibration is too unsure to count as a result, since a strain or a vibration is so soft that a small error in its stiffness would change it by more than a quarter. A shear thickness vibration's k² is too unsure to count as a result, since a small error in the forces would change it by more than a quarter.", "In a film that its substrate holds in the plane, the transverse coefficient e₃₁,f, which is the charge on its faces for a stretch in the plane, is up to 0.14 C/m² in size, with the film's normal along (x, y, z) = (−0.34, 0.75, 0.57). With that normal, e₃₁,f is −0.14 C/m² for a stretch along (x, y, z) = (0.94, 0.23, 0.26), against −0.02 for one across that. Of the −0.14, +0.09 comes from the electrons with the atoms held, and −0.23 from the atoms' shifts. The harvesting figure e₃₁,f²/ε is up to 0.27 GPa, with the normal along (x, y, z) = (−0.32, 0.77, 0.55), where the film's relative permittivity is 8.7.", "The strain coefficients d are too unsure to count one by one, since together they would change by more than a quarter with C₁₁, C₂₂, … C₆₆ each 1 GPa stiffer and the vibrations stiffer by their likely error. Most of that change comes from the vibrations, the lowest of which is at 30 cm⁻¹. So stiffened, the largest longitudinal d would be 7.0 pC/N, a plate's largest voltage coefficient g would be 89.3 mV m/N and the largest shear coefficient would be 12.6 pC/N. The hydrostatic coefficient, which is the polarisation that an equal pressure on all sides gives, is less sensitive, and is 4.5 pC/N in size. The least principal strain coefficient for a field along the polar axis is too unsure to count as a result, since a small error in the forces would change it by more than a quarter.", "Those oversensitive figures came out as follows: the longitudinal k² 1.1%, the shear k² 2.3%, the largest longitudinal d 11.2 pC/N, a plate's largest g 137.1 mV m/N, the largest shear coefficient 21.2 pC/N and the least principal strain coefficient −10.4 pC/N.", "The remaining notes are on the crystal's structure and ground state.", "The crystal's relaxation moved far from the starting structure."]}, "run_times": {"this_property": ["r²SCAN+rVV10 finite-difference Γ-point phonons with their ground state (12 atoms, 48 k-points): 3.0 min on 16 vCPUs (AMD EPYC).", "r²SCAN DFPT permittivity and Born charges with their ground state (12 atoms, 48 k-points, further k-points of its own for the field's response): 50 s on 16 vCPUs (AMD EPYC).", "r²SCAN+rVV10 single point with Berry-phase polarisation, 9 runs (12 atoms, 5×5×5 k-mesh): 10 to 18 s each on 16 vCPUs (AMD EPYC), summing to 2.0 min.", "Together these used 94 vCPU-minutes."]}}